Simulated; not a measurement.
{"formula": "Li3Sm2DyTe6", "space_group": "C2/m", "property": "effective masses", "method": {"name": "r²SCAN+rVV10 without spin–orbit coupling or phonons, as the bare bands' conductivity masses, averaged over each edge's carriers at 300 K", "program": "Our DFT code and BoltzTraP2 26.3.1", "known_error": "We have no test with 4f electrons in the core, and in our tests against HSE06 with spin–orbit coupling, r²SCAN's mean masses were 8% off for the electrons of 12 semiconductors and 13% off for the holes of nine, which were mostly too light."}, "notes": ["A carrier's mass is the harmonic mean over directions.", "The distance to the next band is the least at one k-point, among the states within 0.1 eV of the edge.", "Spin–orbit coupling on its heavy atoms can change the masses markedly.", "Real 4f levels, which are left out, can lie within the gap, and then take the place of a band edge.", "Coordinates of k are in the reciprocal axes of the conventional cell.", "The remaining notes are on the crystal's structure and ground state.", "Sm and Dy are calculated as trivalent, with their 4f electrons held in the core, so those moments and levels are left out. Their PAW files are pslibrary's, regenerated with an added f projector that was set by agreement with VASP.", "Sm's empty 4f level may really lie below the conduction band, and narrow the gap.", "Without spin–orbit coupling, a narrow gap in r²SCAN+rVV10 of a compound of Sb, Te, Hg or Tl can be too wide as well as too narrow.", "With spin–orbit coupling a gap in r²SCAN+rVV10 is usually too narrow, so it needn't be nearer the real one than the gap without.", "The ground state's values with spin–orbit coupling are our DFT code's without it, plus the changes that VASP finds in r²SCAN, since our DFT code can't add it with our PAW files that hold 4f electrons in the core."], "caution": "The crystal's structure or ground state is in some doubt; see the notes after the results.", "structure": {"cell": {"a": 7.558, "b": 13.092, "c": 7.467, "beta": 109.67}, "sites": [["Li", "2a", 0, 0, 0], ["Li", "4g", 0, 0.3328, 0], ["Sm", "4h", 0, 0.1667, 0.5], ["Dy", "2d", 0, 0.5, 0.5], ["Te", "4i", 0.2571, 0, 0.7572], ["Te", "8j", 0.2499, 0.1643, 0.242]], "relaxed_in": "r²SCAN+rVV10", "starting_structure": "a calculated one from the Alexandria database"}, "values": {"electron_mass_mₑ": 0.39, "electron_masses_by_direction_mₑ": {"along a": 0.36, "along b": 0.36, "normal to the ab plane": 0.46}, "electron_density_of_states_mass_mₑ": 1.0, "effective_density_of_conduction_states_at_300_K_per_cm3": 2.7e+19, "conduction_bottom_at": "zone-boundary point k = (0.5, 0.5, −0.5)", "distance_to_the_next_conduction_band_eV": 0.39, "hole_mass_mₑ": 0.54, "hole_masses_by_direction_mₑ": {"normal to the ab plane": 0.25, "along b": 1.4, "along a": 1.4}, "hole_density_of_states_mass_mₑ": 1.2, "effective_density_of_valence_states_at_300_K_per_cm3": 3.3e+19, "valence_top_at": "Γ", "distance_to_the_next_valence_band_eV": 0.02}, "ground_state": {"method": "r²SCAN+rVV10", "program": "our DFT code", "energy_above_hull_meV_per_atom": 1, "magnetic_order_without_4f_moments": "none"}, "notes_on_the_results": {"notes": ["The remaining notes are on the crystal's structure and ground state.", "The ground state's band edges weren't searched for again with spin–orbit coupling, so its gap with that may be too wide."]}, "run_times": {"this_property": ["Our DFT code, r²SCAN+rVV10 single point with band energies, 6 runs (12 atoms, 3×3×3 k-mesh): from 11 s (bands at 320 k-points) to 35 s (bands at 295 k-points) on 16 vCPUs, summing to 2.0 min.", "BoltzTraP2, band interpolation and Boltzmann transport (12 atoms, 5 bands, 656 irreducible k-points): 28 s on 4 vCPUs (Intel Xeon).", "Together these used 34 vCPU-minutes."]}}